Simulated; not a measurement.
{"formula": "BaV6O11", "space_group": "P6_3mc", "property": "relaxed structure and ground state", "method": {"name": "PBEsol", "program": "dft", "in_general": "The crystal is relaxed with density functional theory in a plane-wave PAW code, using PBEsol, a GGA functional, with spin. DFT starts from a learned potential's guess (PET-MAD or PET-OMat) where that lies near the starting structure, and from the starting structure too where the guess goes far. A few collinear magnetic orders are tried wherever a moment survives, and the relaxation keeps the starting symmetry unless such an order lowers it. All this is at 0 K, for perfectly ordered crystals, without zero-point energy, spin–orbit coupling, a Hubbard U or long-range dispersion forces.", "caveats": ["The ground state's runs didn't search the filling of the open d or f shell, so a state of lower energy, perhaps with a gap, may have been missed."]}, "values": {"volume_Å3_per_atom": 10.25, "density_g_per_cm3": 5.57, "formation_energy_eV_per_atom": -2.524, "band_gap_eV": 0.0, "magnetic_order": "antiferromagnetic", "net_spin_moment_μB_per_formula_unit": 0.0, "largest_atomic_spin_moment_μB": 1.08}, "structure": {"cell": {"a": 5.666, "c": 13.278}, "sites": [["Ba", "2b", "1/3", "2/3", 0], ["V", "2a", 0, 0, 0.0948], ["V", "2a", 0, 0, 0.3902], ["V", "2b", "1/3", "2/3", 0.4641], ["V", "6c", 0.4797, 0.5203, 0.7373], ["O", "2b", "1/3", "2/3", 0.3236], ["O", "2b", "1/3", "2/3", 0.6375], ["O", "6c", 0.1526, 0.8474, 0.4904], ["O", "6c", 0.1688, 0.8312, 0.1623], ["O", "6c", 0.17, 0.83, 0.8229]], "relaxed_in": "PBEsol", "starting_structure": "a calculated one from the Materials Project", "before_relaxation": {"space_group": "P6_3/mmc", "cell": {"a": 5.818, "c": 13.258}, "sites": [["Ba", "2c", "1/3", "2/3", 0.25], ["V", "2d", "1/3", "2/3", 0.75], ["V", "4e", 0, 0, 0.1467], ["V", "6g", 0.5, 0, 0], ["O", "4f", "1/3", "2/3", 0.5859], ["O", "6h", 0.8505, 0.701, 0.25], ["O", "12k", 0.1703, 0.3406, 0.0788]]}}, "notes_on_the_results": {"notes": ["Relaxed BaV₆O₁₁: space group P6_3mc, 36 atoms in the primitive cell, 10.25 Å³ per atom, 5.57 g/cm³", "The crystal began in space group P6_3/mmc with 36 atoms in the primitive cell, and lost some of that symmetry.", "Neighbours: Ba has 12 O (3 at 2.69, 6 at 2.84 and 3 at 2.85 Å) [BaO₁₂ anticuboctahedron]. V1 and V2 have 6 O at 1.88 to 2.04 Å [VO₆ octahedron, angles 79 to 100°]. V3 has 5 O (3 at 1.81, 1 at 1.87 and 1 at 2.30 Å) [distorted VO₅ trigonal bipyramid]. V4 has 6 O at 1.90 to 2.16 Å and 2 V at 2.49 Å [VO₆ octahedron, uneven bonds, angles 80 to 99°]. O1 has 4 V (1 at 1.87 and 3 at 2.16 Å). O2 has 4 V (3 at 1.95 and 1 at 2.30 Å). O3 has 3 V (1 at 1.81, 1 at 2.00 and 1 at 2.04 Å) and 2 Ba at 2.84 Å. O4 has 3 V (1 at 1.88 and 2 at 2.00 Å) and 1 Ba at 2.69 Å. O5 has 3 V (1 at 1.89 and 2 at 1.90 Å) and 1 Ba at 2.85 Å. The shortest Ba–V distance is 3.31 Å.", "Formation energy: −2.524 eV per atom, from bcc Ba (space group Im-3m), bcc V (space group Im-3m) and O₂ molecules.", "Magnetism: undecided, since the lowest states are too close to rank with confidence. One has a net moment of 6.5 μB per formula unit, and the results here are for another, which is antiferromagnetic, with no net moment. Spins are parallel out to 3.70 Å, and opposed in all of the V1–V2 pairs at 3.92 Å and in none of the V1–V1 pairs at 5.67 Å. The spins form (001) layers 1.0 to 3.9 Å apart, three up and three down. The pairs that O bridges at over 140° are V–O–V at 3.70 Å (148°), all parallel. The moments within atomic spheres, whose radii are about 0.4 of each atom's shortest bond and so grow with it, are V3 ±0.84, V2 ±1.08, V1 ±0.94, V4 ±0.04 μB.", "This is the lowest state found from 58 collinear starts. On the structure relaxed from parallel spins, rougher runs with fewer k-points give the states these energies in meV per magnetic atom, by the share of V–V pairs that are opposed: parallel (1.2 μB on V), 0; none at 2.70 Å, 2/3 at 2.88 Å, none at 3.59 Å, none at 3.85 Å and 2/5 at 6.55 Å (0.7 to 1.2 μB on V), +2.4; none at 2.70 Å, 2/3 at 2.88 Å, none at 3.59 Å, none at 3.85 Å and none at 6.55 Å (0.7 to 1.2 μB on V), +3.4; none at 2.70 Å, 2/3 at 2.88 Å, 1/3 at 3.59 Å, none at 3.85 Å and none at 6.55 Å (1.0 μB on V), +7.6; all at 2.70 Å, none at 2.88 Å, half at 3.59 Å, none at 3.85 Å and all at 6.55 Å (1.1 μB on V), +28. The order that ends lowest has none at 2.70 Å, none at 3.59 Å, all at 3.85 Å and all at 6.55 Å opposed. With each relaxed and with the full k-points, this state lies 128 meV per magnetic atom below parallel spins. The list leaves out further states, from +16.3 up. The atoms that count as magnetic here are half of the V.", "This order ends lower than any in the list, after a relaxation that strains the crystal by up to 1.7% and shifts atoms by up to 0.32 Å.", "Band gap (PBEsol): none, so it is a metal. The density of states at the Fermi level, averaged over about 0.1 eV, is 0.57 per eV per atom."]}, "run_times": {"this_calculation": ["The learned potential PET-OMat, first guess at the structure, which DFT may not use (36 atoms): 14 s on 4 vCPUs (Intel Xeon).", "PBEsol single point, 15 runs (36 atoms): from 13 s (75 k-points, light settings) to 54 s (50 k-points, spin-polarised, light settings) on 4 vCPUs, summing to 9.5 min.", "PBEsol single point, 42 runs (spin-polarised): from 7 s to 2.7 min (both of those: 36 atoms, 75 k-points, light settings) on 16 vCPUs, summing to 17 min.", "PBEsol relaxation, 16 runs: from 20 s (36 atoms, 147 k-points, 8 steps) to 8.3 min (36 atoms, 120 k-points, spin-polarised, 21 steps) on 16 vCPUs, summing to 42 min.", "PBEsol single point (36 atoms, 75 k-points, spin-polarised, light settings): 13 min on 4 vCPUs (Intel Xeon).", "PBEsol single point, 6 runs (spin-polarised, light settings): from 41 s (36 atoms, 75 k-points) to 12 min (72 atoms, 54 k-points) on 16 vCPUs, summing to 33 min.", "PBEsol single point with band energies (36 atoms, 240 k-points, bands at 183 k-points, spin-polarised): 2.8 min on 16 vCPUs (AMD EPYC).", "Together these used 27 vCPU-hours."]}}